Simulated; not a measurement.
{"formula": "C9H5N3", "space_group": "P2_1/c", "property": "spin–orbit splittings at the band edges", "method": {"name": "r²SCAN with spin–orbit coupling", "program": "dft", "known_error": "In our tests on 11 semiconductors with no atom heavier than tellurium, r²SCAN's split-off energies were typically 5% under the measured ones (in Carrier and Wei, arXiv:cond-mat/0403409), while its gaps are usually too narrow, and its spin splittings have had only one test against measurement (Sakano et al., arXiv:1205.3005)."}, "notes": ["The bands, and so the gap, were made self-consistent with spin–orbit coupling, with no atom moved.", "The crystal has an inversion, which with time reversal keeps every level twofold, so no band's spins are split.", "Coordinates of k are in the reciprocal axes of the conventional cell.", "The remaining notes are on the crystal's structure and ground state.", "In a crystal of molecules, the gap in r²SCAN+rVV10 was typically 35 to 45% narrower than by G₀W₀ in our tests."], "values": {"r²SCAN_gap_without_the_coupling_eV": 2.45, "r²SCAN_gap_with_the_coupling_eV": 2.45, "valence_top_at": "Γ", "conduction_bottom_at": "near k = (0, 0, 0.33)", "valence_spin_splitting_meV": 0, "valence_spin_splitting_coefficient_α_eV_Å": 0, "conduction_spin_splitting_meV": 0, "conduction_spin_splitting_coefficient_α_eV_Å": 0}, "structure": {"cell": {"a": 3.74, "b": 18.731, "c": 10.029, "beta": 92.03}, "sites": [["C", "4e", 0.0531, 0.1709, 0.4206], ["C", "4e", 0.1231, 0.1057, 0.4776], ["C", "4e", 0.1654, 0.2346, 0.4849], ["C", "4e", 0.3147, 0.1023, 0.6015], ["C", "4e", 0.3136, 0.6026, 0.6631], ["C", "4e", 0.3532, 0.233, 0.6048], ["C", "4e", 0.3509, 0.028, 0.1642], ["C", "4e", 0.4341, 0.167, 0.6653], ["C", "4e", 0.4354, 0.5389, 0.7265], ["H", "4e", 0.0303, 0.0564, 0.4315], ["H", "4e", 0.0947, 0.6743, 0.1741], ["H", "4e", 0.0989, 0.215, 0.9379], ["H", "4e", 0.1634, 0.6002, 0.5685], ["H", "4e", 0.4412, 0.2183, 0.1543], ["N", "4e", 0.2703, 0.0805, 0.1102], ["N", "4e", 0.3769, 0.6653, 0.7168], ["N", "4e", 0.3819, 0.0381, 0.6582]], "relaxed_in": "r²SCAN+rVV10", "starting_structure": "a measured one from the Crystallography Open Database"}, "ground_state": {"method": "r²SCAN+rVV10", "program": "dft", "energy_above_hull_meV_per_atom": 285, "magnetic_order": "none"}, "notes_on_the_results": {"notes": ["Without the coupling, neither edge is a threefold level that lies clear of the other bands, so no split-off energy is given."]}, "run_times": {"this_property": ["r²SCAN single point, 2 runs (68 atoms): 14 s (16 k-points) and 38 s (54 k-points) on 16 vCPUs (Intel Xeon).", "r²SCAN single point with band energies, 2 runs (68 atoms, 16 k-points): 17 s (bands at 35 k-points) and 19 s (bands at 12 k-points) on 16 vCPUs.", "r²SCAN+SOC single point with band energies (68 atoms, 16 k-points, with a search for the band edges over many further k-points): 24 s on 16 vCPUs (AMD EPYC).", "Together these used 30 vCPU-minutes."]}}